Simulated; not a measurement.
{"formula": "LaOF", "space_group": "R-3m", "property": "Seebeck coefficient against doping and temperature", "of": {"carriers": "holes"}, "method": {"name": "Boltzmann equation at a constant relaxation time, on HSE06's bands with spin–orbit coupling, as our own script fitted them to its levels and r²SCAN's", "program": "The DFT code and BoltzTraP2 26.3.1", "known_error": "In our only tests with gaps over 1 eV in r²SCAN, on three oxides and TiCoSb, whose gaps reach 2.2 eV, it fell short of all 14 measured coefficients, typically by a third."}, "notes": ["BoltzTraP2 interpolated the bands from 110 k-points that symmetry leaves distinct, and misses further points near the edges by about 1 meV.", "Each mass is that of one parabolic band with as many holes and the same conductivity or Seebeck coefficient.", "While one sign of carrier conducts, the coefficient depends on how the relaxation time changes with energy, and not on its length. The second set of values has scattering in proportion to the density of states, which in doped crystals missed measurements by more, nearly always falling short, and sometimes had the wrong sign.", "Doping only moves the Fermi level in the static crystal's bands, which is crude at 10²¹ per cm³. Phonon drag and polarons are left out, and whether the crystal can be so doped or so heated isn't calculated.", "The remaining notes are on the crystal's structure and ground state.", "The gap in r²SCAN is typically 20 to 30% too narrow, by our tests."], "caution": "Some of these results are doubtful; see the notes after them.", "structure": {"cell": {"a": 4.049, "c": 20.224}, "sites": [["La", "6c", 0, 0, 0.2419], ["O", "6c", 0, 0, 0.1228], ["F", "6c", 0, 0, 0.3706]], "relaxed_in": "r²SCAN", "starting_structure": "a calculated one from the Materials Project"}, "values": {"net_doping_per_cm3": [1e+18, 1e+19, 1e+20, 1e+21], "seebeck_coefficient_microvolt_per_K": {"300 K": [696, 497, 299, 107], "600 K": [754, 556, 357, 160], "900 K": [784, 586, 387, 188]}, "seebeck_coefficient_with_scattering_by_density_of_states_microvolt_per_K": {"300 K": [690, 492, 294, 102], "600 K": [747, 549, 350, 152], "900 K": [774, 575, 376, 176]}, "seebeck_coefficient_by_axis_microvolt_per_K": {"a": {"300 K": [696, 497, 299, 107], "600 K": [754, 556, 357, 160], "900 K": [784, 586, 387, 188]}, "c": {"300 K": [713, 515, 317, 124], "600 K": [795, 598, 401, 212], "900 K": [913, 716, 519, 336]}}, "conductivity_over_relaxation_time_1e18_per_ohm_m_s": {"300 K": [0.013, 0.13, 1.3, 13], "600 K": [0.013, 0.13, 1.3, 13], "900 K": [0.012, 0.12, 1.2, 12]}, "conductivity_over_relaxation_time_by_axis_1e18_per_ohm_m_s": {"a": {"300 K": [0.02, 0.2, 2.0, 20], "600 K": [0.019, 0.19, 1.9, 19], "900 K": [0.018, 0.18, 1.8, 18]}, "c": {"300 K": [2.8e-05, 0.00028, 0.0028, 0.031], "600 K": [3.3e-05, 0.00033, 0.0033, 0.036], "900 K": [4.5e-05, 0.00045, 0.0046, 0.051]}}, "fermi_level_below_the_valence_band_top_eV": {"300 K": [-0.16, -0.1, -0.04, 0.06], "600 K": [-0.35, -0.23, -0.11, 0.04], "900 K": [-0.56, -0.38, -0.2, 0.0]}, "conductivity_mass_in_electron_masses": {"300 K": [2.1, 2.1, 2.1, 2.1], "600 K": [2.2, 2.2, 2.2, 2.2], "900 K": [2.3, 2.3, 2.3, 2.4]}, "seebeck_mass_in_electron_masses": {"300 K": [4.8, 4.8, 4.7, 3.9], "600 K": [3.8, 3.8, 3.7, 3.4], "900 K": [3.2, 3.2, 3.1, 2.9]}, "highest_power_factor_over_relaxation_time_1e10_W_per_m_K2_s": {"300 K": 17, "600 K": 33, "900 K": 42}, "doping_at_that_power_factor_per_cm3": {"300 K": 5e+20, "600 K": 9e+20, "900 K": 1e+21}, "seebeck_coefficient_at_that_power_factor_microvolt_per_K": {"300 K": 168, "600 K": 173, "900 K": 188}, "gap_of_these_bands_eV": 5.85}, "ground_state": {"method": "r²SCAN", "program": "dft", "energy_above_hull_meV_per_atom": 0, "magnetic_order": "none"}, "notes_on_the_results": {"notes": ["The bands are r²SCAN's, corrected by a fit to HSE06's own levels at 58 k-points. Near the edges the fit misses a point that is left out of it by about 5 meV, on average.", "The bands have a gap of 5.85 eV, against a gap of 4.68 eV in r²SCAN with spin–orbit coupling. HSE06 places f bands only roughly, so these results would be unreliable if the narrow f bands of La lay near a band edge, which this calculation doesn't tell.", "Within 0.3 eV of their top, the valence bands have maxima at a point near k = (0.33, 0.33, 0.5) (2 valleys). Here k is in the reciprocal axes of the conventional cell. Valleys with a barrier of under 15 meV between them count as one.", "The values without an axis are for grains of all orientations side by side. It can conduct under 5% as well along c as it does at best, so the coefficient there is of little use.", "The highest power factor is sought among the dopings of 10¹⁷ to 10²¹ per cm³ that give the coefficient the carriers' own sign, and leave the Fermi level within 0.5 eV of the gap. At 900 K it is still rising at one of those limits."]}, "run_times": {"this_property": ["r²SCAN+SOC single point with band energies, 2 runs (6 atoms, 108 k-points): 7 s (bands at 58 k-points) and 7 s (bands at 72 k-points) on 16 vCPUs (AMD EPYC).", "r²SCAN+SOC single point with band energies, 2 runs (6 atoms, 108 k-points): 9 s (bands at 4 k-points) and 10 s (bands at 10 k-points) on 4 vCPUs (AMD EPYC).", "Gaussian-process model of a hybrid's correction to the bands, 3 runs: 1 to 2 s each on 4 vCPUs (AMD EPYC), summing to 4 s.", "HSE06+SOC single point with band energies, 2 runs (6 atoms, 64 k-points, light settings): 42 s (bands at 20 k-points) and 44 s (bands at 28 k-points) on 16 vCPUs (AMD EPYC).", "BoltzTraP2, band interpolation and Boltzmann transport (6 atoms, 6 bands, 110 irreducible k-points): 5 s on 4 vCPUs (AMD EPYC).", "BoltzTraP2, band interpolation and search for valleys (6 atoms, 6 bands, 110 irreducible k-points): 2 s on 4 vCPUs (AMD EPYC).", "Together these used 29 vCPU-minutes."]}}